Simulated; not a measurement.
{"formula": "LiTlMnCl6", "space_group": "P312", "property": "Bader charges", "method": {"name": "r²SCAN+U+rVV10 (U = 1.7 eV on Mn), with Bader's analysis of the density", "program": "our DFT code", "known_error": "In our tests on over 100 crystals, our DFT code's and VASP's mean charges of an element differed by 0.01 e in the median, and by about 0.3 e at most, in perchlorates, where our DFT code's match a calculation with all the electrons."}, "notes": ["A Bader charge is not an oxidation state: in a salt it's usually smaller, and in an alloy it also counts how the atoms share the space.", "Our own script averages the atoms' charges, and gives any maximum of the density on a bond between two like atoms of a non-metal or metalloid to those atoms.", "The values leave out spin–orbit coupling.", "The remaining notes are on the crystal's structure and ground state.", "In our tests on five chlorides and bromides, the gap in r²SCAN with a U was up to 1.5 eV too narrow.", "r²SCAN+U+rVV10 can choose the wrong magnetic order, or give one to a crystal that really has none."], "values": {"mean_charges_e": {"Li": 0.91, "Tl": 1.42, "Mn": 1.48, "Cl": -0.63}, "mean_basin_volumes_Å3": {"Li": 3.5, "Tl": 18.1, "Mn": 11.1, "Cl": 27.9}}, "structure": {"cell": {"a": 6.332, "c": 5.768}, "sites": [["Li", "1a", 0, 0, 0], ["Tl", "1d", "1/3", "2/3", 0.5], ["Mn", "1e", "2/3", "1/3", 0], ["Cl", "6l", 0.3332, 0.0104, 0.7535]], "relaxed_in": "r²SCAN+U+rVV10 (U = 1.7 eV on Mn)", "starting_structure": "a calculated one from the Alexandria database"}, "ground_state": {"method": "r²SCAN+U+rVV10", "program": "our DFT code", "energy_above_hull_meV_per_atom": 25, "magnetic_order": "antiferromagnetic"}, "run_times": {"this_property": ["Our DFT code, r²SCAN+U+rVV10 single point with Bader charges (18 atoms, 96 k-points, spin-polarised): 35 s on 16 vCPUs (Intel Xeon)."]}}